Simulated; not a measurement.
{"formula": "FeNi4Al", "space_group": "C2/m", "property": "plasma frequency and Fermi velocity", "method": {"name": "r²SCAN", "program": "The DFT code and BoltzTraP2 26.3.1", "known_error": "In our tests on 28 metals, its plasma frequencies missed the measured ones by 13% in the median and were mostly too high, most of all in the magnets Fe and FeSn, at 1.7 and 2.6 times the measured."}, "notes": ["BoltzTraP2 interpolated the bands from 1130 irreducible k-points. The sums over the Fermi surface are at 300 K, without spin–orbit coupling. The plasma frequency is Drude's, unscreened. All electrons are taken to have one mean free path λ, which isn't calculated. Correlations that make electrons heavier are left out.", "These are the figures of the magnetic order that is given, and can change much with that order.", "The remaining notes are on the crystal's structure and ground state.", "r²SCAN puts the magnetic metals Cr, Fe and Co too low in energy beside many of their compounds, so one that has been made can seem unstable, most of all where that element is among its competing phases.", "r²SCAN can give a metal moments that are too large, or that the real one lacks, and can choose the wrong order."], "structure": {"cell": {"a": 8.405, "b": 2.611, "c": 6.621, "beta": 113.08}, "sites": [["Fe", "2a", 0, 0, 0], ["Ni", "4i", 0.3333, 0, 0.1657], ["Ni", "4i", 0.3362, 0, 0.6696], ["Al", "2c", 0, 0, 0.5]], "relaxed_in": "r²SCAN", "starting_structure": "a calculated one from the Alexandria database"}, "values": {"plasma_frequency_eV": 3.61, "rms_fermi_velocity_1e5_m_per_s": 3.04, "resistivity_times_mean_free_path_1e-16_ohm_m2": 12.1, "lowest_plasma_frequency_eV": 2.7, "highest_plasma_frequency_eV": 4.36, "resistivity_times_mean_free_path_along_best_axis_1e-16_ohm_m2": 7.88, "resistivity_times_mean_free_path_along_worst_axis_1e-16_ohm_m2": 22.0}, "ground_state": {"method": "r²SCAN", "program": "dft", "energy_above_hull_meV_per_atom": 86, "magnetic_order": "antiferromagnetic"}, "notes_on_the_results": {"notes": ["The plasma frequency is 4.36 eV along b, 3.59 at 8° from a and 2.70 at 8° from the normal to the ab plane, with a root mean square of 3.61. On their own k-mesh, these sums have 0.60 states per eV and atom at the Fermi level.", "The resistivity times λ is 7.88 × 10⁻¹⁶ Ω m² along b, 13.2 at 7° from a and 22.0 at 7° from the normal to the ab plane, with a harmonic mean of 12.1."]}, "run_times": {"this_property": ["r²SCAN single point with band energies, 8 runs (12 atoms, 800 k-points, spin-polarised): from 28 s (bands at 148 k-points) to 48 s (bands at 377 k-points) on 16 vCPUs (AMD EPYC), summing to 4.8 min.", "BoltzTraP2, band interpolation and Boltzmann transport, 3 runs (12 atoms, 24 bands): from 5 s (148 irreducible k-points) to 13 s (1,130 irreducible k-points) on 4 vCPUs (AMD EPYC), summing to 25 s.", "Together these used 79 vCPU-minutes."]}}